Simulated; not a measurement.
{"formula": "NdAlO3", "space_group": "R-3c", "property": "band gap", "method": {"name": "HSE06, without phonons or spin–orbit coupling", "program": "our DFT code"}, "notes": ["Real 4f levels can lie within the gap, and absorb light below it.", "Coordinates of k are in the reciprocal axes of the conventional cell.", "The remaining notes are on the crystal's structure and ground state.", "Nd is calculated as trivalent, with its 4f electrons held in the core, so their moment and levels are left out. Its PAW file is pslibrary's, regenerated with an added f projector that was set by agreement with VASP."], "values": {"band_gap_eV": 5.74, "gap_type": "indirect", "valence_top_at": "zone-boundary point k = (0, 0.5, 1)", "conduction_bottom_at": "Γ", "least_direct_gap_eV": 5.78, "least_direct_gap_at": "Γ"}, "structure": {"cell": {"a": 5.335, "c": 12.914}, "sites": [["Nd", "6a", 0, 0, 0.25], ["Al", "6b", 0, 0, 0], ["O", "18e", 0.4514, 0, 0.25]], "relaxed_in": "r²SCAN", "starting_structure": "a calculated one from the Materials Project"}, "ground_state": {"method": "r²SCAN", "program": "our DFT code", "energy_above_hull_meV_per_atom": 0, "band_gap_eV": 4.76, "magnetic_order_without_4f_moments": "none"}, "notes_on_the_results": {"on_the_method": {"known_error": "In our tests on crystals other than halides to which it gave 4 to 6 eV, HSE06 missed 14 measured band gaps by 0.4 eV on average, nearly always too narrow, and 28 edges of absorption by as much, either way."}}, "run_times": {"this_property": ["Our DFT code, HSE06 single point with band energies (10 atoms, 4×4×4 k-mesh, bands at 1 k-point): 15 s on 16 vCPUs (AMD EPYC)."]}}